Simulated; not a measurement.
{"formula": "SrCa2Pd9", "space_group": "R-3m", "property": "Bader charges", "method": {"name": "r²SCAN, with Bader's analysis of the density", "program": "our DFT code", "known_error": "In our tests on over 100 crystals, our DFT code's and VASP's mean charges of an element differed by 0.01 e in the median, and by about 0.3 e at most, in perchlorates, where our DFT code's match a calculation with all the electrons."}, "notes": ["Sites are numbered by element in the order of the structure's list, and are given only where an element's atoms differ by 0.05 e or more.", "A Bader charge is not an oxidation state: in a salt it's usually smaller, and in an alloy it also counts how the atoms share the space.", "Our own script averages the atoms' charges, and gives any maximum of the density on a bond between two like atoms of a non-metal or metalloid to those atoms.", "Electrons between the atoms, as in an electride, count as an atom's unless the density has a maximum there."], "values": {"mean_charges_e": {"Sr": 1.42, "Ca": 1.39, "Pd": -0.47}, "charges_of_unlike_sites_e": {"Pd1": -0.59, "Pd2": -0.33, "Pd3": -0.49}, "mean_basin_volumes_Å3": {"Sr": 17.8, "Ca": 13.4, "Pd": 19.8}}, "structure": {"cell": {"a": 5.391, "c": 26.602}, "sites": [["Sr", "3a", 0, 0, 0], ["Ca", "6c", 0, 0, 0.1406], ["Pd", "3b", 0, 0, 0.5], ["Pd", "6c", 0, 0, 0.3327], ["Pd", "18h", 0.1655, 0.8345, 0.2483]], "relaxed_in": "r²SCAN", "starting_structure": "a calculated one from the Open Quantum Materials Database"}, "ground_state": {"method": "r²SCAN", "program": "our DFT code", "energy_above_hull_meV_per_atom": 0, "magnetic_order": "none"}, "run_times": {"this_property": ["Our DFT code, r²SCAN single point with Bader charges (12 atoms, 500 k-points): 32 s on 4 vCPUs (AMD EPYC)."]}}